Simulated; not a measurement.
{"formula": "Ag3Rh2NpS6", "space_group": "C2/m", "property": "effective masses", "method": {"name": "r²SCAN without spin–orbit coupling or phonons, as the bare bands' conductivity masses, averaged over each edge's carriers at 300 K", "program": "The DFT code and BoltzTraP2 26.3.1", "known_error": "We have no test on magnets or on f bands, whose masses depend strongly on the functional."}, "notes": ["A carrier's mass is the harmonic mean over directions.", "The distance to the next band is the least at one k-point, among the states within 0.1 eV of the edge.", "The moments are held in their order, which a real crystal may have lost at 300 K. Another order, even of nearly the same energy, can halve or double a heavy mass.", "In reality an actinide's 5f bands are much changed by spin–orbit coupling and by correlation, which are left out, so the figures for any edge that is made of them are only a rough guide.", "The remaining notes are on the crystal's structure and ground state.", "A partly filled 5f shell has several states in r²SCAN, and a calculation can end in one that is up to 0.1 eV per atom above the lowest, with another gap and another ranking of the magnetic orders.", "The ground state's moments on neptunium are the spins alone, without the orbital moments that spin–orbit coupling brings. The real moments on neptunium, and their order, may be quite different, or they may vanish.", "r²SCAN puts the filled 5f levels of neptunium too high and the empty ones too low, so the real gap may be much wider than r²SCAN's.", "The ground state's band edges weren't searched for again with spin–orbit coupling, so its gap with that may be too wide. The ground state's two gaps alone don't show whether spin–orbit coupling has inverted the bands.", "r²SCAN can choose the wrong magnetic order, or give one to a crystal that really has none."], "caution": "Some of these results are doubtful; see the notes after them.", "structure": {"cell": {"a": 6.201, "b": 10.724, "c": 6.841, "beta": 105.2}, "sites": [["Ag", "2a", 0, 0, 0], ["Ag", "4g", 0, 0.3508, 0], ["Rh", "4h", 0, 0.1669, 0.5], ["Np", "2d", 0, 0.5, 0.5], ["S", "4i", 0.1862, 0, 0.7176], ["S", "8j", 0.2505, 0.3101, 0.7171]], "relaxed_in": "r²SCAN", "starting_structure": "a calculated one from the Alexandria database"}, "values": {"electron_mass_mₑ": 0.7, "electron_masses_by_direction_mₑ": {"at 5° from [101]": 0.49, "along b": 0.68, "along [10−1]": 1.3}, "electron_density_of_states_mass_mₑ": 1.1, "effective_density_of_conduction_states_at_300_K_per_cm3": 2.9e+19, "distance_to_the_next_conduction_band_of_its_spin_eV": 0.08, "hole_mass_mₑ": 1.2, "hole_masses_by_direction_mₑ": {"at 5° from the normal to the bc plane": 0.95, "along b": 0.97, "at 5° from c": 2.3}, "hole_density_of_states_mass_mₑ": 1.1, "effective_density_of_valence_states_at_300_K_per_cm3": 3e+19, "distance_to_the_next_valence_band_of_its_spin_eV": 0.41}, "ground_state": {"method": "r²SCAN", "program": "dft", "energy_above_hull_meV_per_atom": 51, "magnetic_order": "antiferromagnetic"}, "notes_on_the_results": {"notes": ["The gap of these bands, 0.15 eV, is well under HSE06's, 0.90, so their edges may be other states than the real ones, or have other shapes.", "The magnetic cell is twice as large as the crystal's primitive cell. That folds the bands, so the next band can be the same one, brought from another wavevector."]}, "run_times": {"this_property": ["r²SCAN single point with band energies, 7 runs (24 atoms, 224 k-points, spin-polarised): from 2.6 min (bands at 1 k-point) to 16 min (bands at 320 k-points) on 16 vCPUs (Intel Xeon), summing to 51 min.", "BoltzTraP2, band interpolation and Boltzmann transport (24 atoms, 12 bands, 583 irreducible k-points): 18 s on 4 vCPUs (AMD EPYC).", "Together these used 14 vCPU-hours."]}}